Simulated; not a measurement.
{"formula": "Cs4EuMg3F12", "space_group": "R-3m", "property": "band gap", "method": {"name": "HSE06, without phonons or spin–orbit coupling", "program": "our DFT code", "known_error": "In our tests on three rock-salt chalcogenides of divalent europium, HSE06's gap was 1 to 1.5 eV narrower than the measured one, and we have no test on its other compounds."}, "notes": ["With divalent europium this gap depends on the code: VASP's is usually about 0.3 eV narrower than our DFT code's.", "HSE06 with spin–orbit coupling isn't set up here for magnets.", "Coordinates of k are in the reciprocal axes of the conventional cell.", "The remaining notes are on the crystal's structure and ground state.", "r²SCAN can make the volume of a compound of divalent Eu 5% too small.", "r²SCAN puts europium's filled 4f states too high, so the real gap may be much wider than r²SCAN's.", "r²SCAN can choose the wrong magnetic order, or give one to a crystal that really has none."], "caution": "The crystal's structure or ground state is in some doubt; see the notes after the results.", "structure": {"cell": {"a": 6.328, "c": 30.475}, "sites": [["Cs", "6c", 0, 0, 0.1321], ["Cs", "6c", 0, 0, 0.2822], ["Eu", "3a", 0, 0, 0], ["Mg", "3b", 0, 0, 0.5], ["Mg", "6c", 0, 0, 0.4113], ["F", "18h", 0.1371, 0.8629, 0.4575], ["F", "18h", 0.1522, 0.8478, 0.622]], "relaxed_in": "r²SCAN", "starting_structure": "a guess, made by putting other elements into another crystal's structure, and relaxing or resizing it with learned potentials"}, "values": {"band_gap_eV": 3.1, "gap_type": "direct", "valence_top_at": "Γ", "conduction_bottom_at": "Γ", "least_direct_gap_eV": 3.1, "band_gap_with_spin_orbit_eV": null}, "ground_state": {"method": "r²SCAN", "program": "our DFT code", "energy_above_hull_meV_per_atom": 0, "band_gap_eV": 1.01, "magnetic_order": "ferromagnetic", "kind_of_order_is_decided_in_this_method": false}, "notes_on_the_results": {"notes": ["Both edges belong to the majority spin.", "The valence bands are as high at the zone-boundary point k = (0, 0.5, 1), to within 0.01 eV.", "The remaining notes are on the crystal's structure and ground state.", "The magnetic order is undecided, since the lowest states are too close to rank with confidence.", "The gap depends on the order: in r²SCAN and on the same k-points, another state, with opposed spins and no net moment, has a gap that is 0.05 eV wider."]}, "run_times": {"this_property": ["Our DFT code, HSE06 single point with band energies (20 atoms, 25 k-points, bands at 4 k-points, spin-polarised): 31 s on 16 vCPUs (AMD EPYC)."]}}